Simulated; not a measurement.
{"formula": "Na5CeO5", "space_group": "C2/m", "property": "Bader charges", "method": {"name": "r²SCAN, with Bader's analysis of the density", "program": "our DFT code", "known_error": "In our tests on over 100 crystals, our DFT code's and VASP's mean charges of an element differed by 0.01 e in the median, and by about 0.3 e at most, in perchlorates, where our DFT code's match a calculation with all the electrons."}, "notes": ["Sites are numbered by element in the order of the structure's list, and are given only where an element's atoms differ by 0.05 e or more.", "A Bader charge is not an oxidation state: in a salt it's usually smaller, and in an alloy it also counts how the atoms share the space.", "Our own script averages the atoms' charges, and gives any maximum of the density on a bond between two like atoms of a non-metal or metalloid to those atoms.", "Electrons between the atoms, as in an electride, count as an atom's unless the density has a maximum there.", "The remaining notes are on the crystal's structure and ground state.", "r²SCAN leaves the 4f electron of trivalent Ce at the Fermi level, which can make an insulator a metal. A partly filled 4f shell has several states in r²SCAN, and a calculation can end in one that is up to 0.1 eV per atom above the lowest.", "Without a U, r²SCAN can turn an insulating oxide or halide with moments into a metal.", "r²SCAN can give a metal moments that are too large, or that the real one lacks, and can choose the wrong order."], "caution": "The crystal's structure or ground state is in some doubt; see the notes after the results.", "structure": {"cell": {"a": 10.963, "b": 4.642, "c": 6.612, "beta": 108.51}, "sites": [["Na", "2a", 0, 0, 0], ["Na", "4i", 0.3039, 0, 0.1715], ["Na", "4i", 0.3205, 0, 0.6433], ["Ce", "2c", 0, 0, 0.5], ["O", "2d", 0, 0.5, 0.5], ["O", "4i", 0.1423, 0, 0.3324], ["O", "4i", 0.1536, 0, 0.8152]], "relaxed_in": "r²SCAN", "starting_structure": "a calculated one from the Alexandria database"}, "values": {"mean_charges_e": {"Na": 0.85, "Ce": 2.27, "O": -1.31}, "charges_of_unlike_sites_e": {"O1": -1.36, "O2": -1.31, "O3": -1.29}, "mean_basin_volumes_Å3": {"Na": 9.0, "Ce": 15.7, "O": 19.0}}, "ground_state": {"method": "r²SCAN", "program": "our DFT code", "energy_above_hull_meV_per_atom": 33, "magnetic_order": "ferromagnetic", "kind_of_order_is_decided_in_this_method": false}, "notes_on_the_results": {"notes": ["The basins leave out 2% of the cell, where the density is under 0.001 electrons per bohr³.", "The remaining notes are on the crystal's structure and ground state.", "The magnetic order is undecided, since the lowest states are too close to rank with confidence.", "The ground state's Fermi level lies about 0.2 eV below a gap of about 2.3 eV, with 1 hole between them for every 11 atoms."]}, "run_times": {"this_property": ["Our DFT code, r²SCAN single point with Bader charges (11 atoms, 576 k-points, spin-polarised): 58 s on 16 vCPUs (Intel Xeon)."]}}